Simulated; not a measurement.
{"formula": "Ag2ZnP2O7", "space_group": "P4_2/mnm", "property": "Bader charges", "method": {"name": "r²SCAN, with Bader's analysis of the density", "program": "our DFT code", "known_error": "In our tests on over 100 crystals, our DFT code's and VASP's mean charges of an element differed by 0.01 e in the median, and by about 0.3 e at most, in perchlorates, where our DFT code's match a calculation with all the electrons."}, "notes": ["Sites are numbered by element in the order of the structure's list, and are given only where an element's atoms differ by 0.05 e or more.", "A Bader charge is not an oxidation state: in a salt it's usually smaller, and in an alloy it also counts how the atoms share the space.", "Our own script averages the atoms' charges, and gives any maximum of the density on a bond between two like atoms of a non-metal or metalloid to those atoms.", "The remaining notes are on the crystal's structure and ground state.", "r²SCAN puts Cu's and Ag's filled d levels too high, so such a compound's gap is typically 0.8 to 1.5 eV too narrow, and can close."], "structure": {"cell": {"a": 7.774, "c": 10.394}, "sites": [["Ag", "4f", 0.1375, 0.1375, 0], ["Ag", "4g", 0.3, 0.7, 0], ["Zn", "4d", 0, 0.5, 0.25], ["P", "8j", 0.362, 0.362, 0.2087], ["O", "4e", 0, 0, 0.3464], ["O", "8j", 0.3653, 0.3653, 0.3537], ["O", "16k", 0.0803, 0.6927, 0.3524]], "relaxed_in": "r²SCAN", "starting_structure": "a measured one from the Crystallography Open Database"}, "values": {"mean_charges_e": {"Ag": 0.76, "Zn": 1.41, "P": 3.86, "O": -1.52}, "charges_of_unlike_sites_e": {"O1": -1.61, "O2": -1.51, "O3": -1.5}, "mean_basin_volumes_Å3": {"Ag": 19.5, "Zn": 10.3, "P": 2.9, "O": 14.5}}, "ground_state": {"method": "r²SCAN", "program": "our DFT code", "energy_above_hull_meV_per_atom": 18, "magnetic_order": "none"}, "run_times": {"this_property": ["Our DFT code, r²SCAN single point with Bader charges (48 atoms, 64 k-points): 32 s on 16 vCPUs (AMD EPYC)."]}}